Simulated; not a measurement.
{"defect": "a vacancy of Si", "place": "1.9 Å into the 4H-SiC from interface 1, 4H-SiC(1-100) under SiO₂", "stack": "SiO₂ on 4H-SiC(1-100)", "series": ["the Si vacancy in a stack of SiO₂ on 4H-SiC(1-100), by its depth at interface 1, 4H-SiC(1-100) under SiO₂"], "model": "The clean cell has 265 atoms and is 12.3 × 10.1 Å in the plane. It repeats 13 Å of 4H-SiC and 12 Å of amorphous SiO₂, with no vacuum. In the plane the 4H-SiC has r²SCAN's lattice constant (a = 3.078 Å). The film is one small, fully bonded network of about 2.2 g/cm³, which stands in for the glass. Interface 1 has seven Si–O, four C–Si and three C–O bonds to the film. Interface 2 has seven Si–O, five C–Si and two C–O bonds to the film. The cell is one of 48 networks that were annealed by switching bonds under a model of springs, with four H atoms on chosen sorts of site. The learned potential PET-MAD relaxed the lowest, and r²SCAN chose among eight for a low energy, a clean gap, a small field in the channel and a usual density. The cell was aged until 47 anneals and pushes with PET-MAD proposed nothing that r²SCAN put 0.01 eV lower. r²SCAN then relaxed its atoms and its period. A real interface has many local structures, and this is only one.", "method": "Plane-wave PAW DFT in our DFT code, with waves that fade out about a cutoff of 510 eV and end at 561, the one k-point (¼, ¼, ¼) and 0.01 eV of Gaussian smearing. The meta-GGA r²SCAN and the screened hybrid HSE06 each relaxed all the atoms, at a fixed lattice. The learned potential PET-MAD, which knows no charge, relaxed 84 starts near this site and proposed 25 forms. Rough neutral single points, and then the relaxed states' orbitals, suggested which charges could be stable with the Fermi level between about -1.6 and 4.7 eV on HSE06's scale below. No charge past ±4 was tried, nor past ±2 in a cell that differs from the clean one only by an O atom or an added H. r²SCAN relaxed the likeliest forms, and some that were built by rule, with the charge +4, +3, +2, +1, 0, −1, −2, −3 or −4. In each charge that it held, it also relaxed any new form among the lowest two that another learned potential found from those forms and 32 or more distortions. That search had two rounds, whose starts and forms are counted together, repeats included. The second had more and other distortions, and handed up to twice as many forms to r²SCAN. HSE06 relaxed the lowest of them and further starts, with the charge +2, +1, 0, −1, −2, −3 or −4. Each charge's lowest state was then solved again, in every functional, with a free spin and a search for lower electronic states. A charge counts only if it stays at the defect. Its periodic images are removed by this study's own solution of Komsa and Pasquarello's model, with a Gaussian charge and a fitted dipole between layers of calculated permittivity, lined up at the far atoms. As a check, HSE06 relaxed each state again in a cell of twice the area, without that search. A layer's band edges are calculated apart, in the same functional on a k-mesh, and lined up by the potential at its inner atoms. They are the bulk material's, and lack a thin layer's confinement, though a monolayer's are those of the lone sheet. A crystal's have r²SCAN's shift from spin–orbit coupling, which nothing else has, and a glass's lie in the tails of its bands. No energy has vibrations or temperature.", "known_errors": "Against 10 measured levels of dangling bonds at Si and SiC under SiO₂, HSE06 was 0.58 eV off on average (28% of the gap). That failed our check, as it did no better between like cases than predicting no change. On Si its +1/0 levels were on average 0.31 eV too low (28%), and its 0/−1 levels 0.13 eV too high (12%). On SiC those of a C adatom over a second-layer C, which may not be the measured centre, were 2.01 eV too high (62%). On the hollow site, which was tried afterwards, its +1/0 level was 0.43 eV too low (13%), and its 0/−1 level 0.92 eV too high (28%). Against 46 measured levels of main-group defects in bulk crystals, placed in the middle of such stacks' channels, HSE06 gave a value for 43, and was 0.13 eV off on average (7% of the gap). That missed our marks, but beat predicting no change between like cases. Against 24 measured levels of transition metals placed likewise, HSE06 was 0.18 eV off on average (13% of the gap). That passed our check. Against 9 measured levels in insulators, which are less surely assigned, HSE06 gave a value for 7, and was 0.54 eV off on average (8% of the insulator's calculated gap), mostly too low. That missed our marks, but beat predicting no change between like cases. Against 36 measured valence offsets at insulators, HSE06 was 0.73 eV off on average (36% of their size), mostly too low. That missed our marks, but beat predicting no change between like cases. HSE06's isotropic hyperfine couplings were a median of 22% from 9 measured ones. That missed our marks, but beat predicting no change between like cases. A 4×4 k-mesh moved r²SCAN's formation energies of seven defects by up to 0.03 eV (about 1%) in a stack on Si that is 12 Å wide, and a Si vacancy's by 0.18 eV (about 5%) in one of 11 Å. The search for forms had one round unless the method says two, and it can miss a lower one, above all in a glass. After one round, a harder search put some charge over 0.1 eV lower in r²SCAN in 18 of 70 random defects, by 0.55 eV on average (19% of those formation energies) and up to 1.3. After two, a third round did so in 8 of 50 others, by 0.47 eV on average (23% of those formation energies) and up to 1.0. A state with fewer than two unpaired electrons had our DFT code's light search for lower electronic states, and its standard one lowered none of 180 such states. In 139 defects, VASP's r²SCAN levels on the same structures differed by 0.02 eV on average (0.8% of the first layer's HSE06 gap).", "notes": ["In HSE06's charge +2, +1 and 0 a neighbouring C has moved into the vacant site and left its own, which makes another defect. So a level between such a charge and another joins two different defects.", "In HSE06's charge +2 and +1 the defect's rebonding has left Si192 short of a bond, about 4 Å away and 0.8 Å into the amorphous SiO₂ from interface 1, 4H-SiC(1-100) under SiO₂. A carrier on such an atom counts as staying at the defect, but the place given and the model of the images don't follow it there. ", "HSE06's charge 0 has opposed spins, and is a broken-symmetry state.", "At a level outside the gap of 4H-SiC, one of the two charges would in time give its carrier to those bands. It stays at the defect here, since this thin cell's gap is wider or its own atoms hold it."], "conventions": "Edges, levels and orbitals count from each functional's own valence edge of 4H-SiC, where that layer comes nearest to the defect. A formation energy has the Fermi level there, and exchanges atoms with Si. A solid element has its r²SCAN structure, a dense k-mesh, and no spin unless it's Cr, Mn, Fe, Co or Ni. Atoms keep their numbers in the clean stack. The near atoms' places count from the defect's centre, with z across the layers. Each is at its periodic image nearest that, so a bond may cross the cell's edge. An IAO charge is an atom's charge in our DFT code's intrinsic atomic orbitals. A distortion includes any shift of whole layers against each other, which so small a cell can exaggerate.", "the_site_in_the_clean_stack_in_HSE06": {"atoms": [{"atom": "Si131", "bonds_angstrom": ["C 1.894", "C 1.894", "C 1.908", "C 1.915"], "bond_angles_degrees": [104.6, 107.6, 109.5, 110.7, 110.8, 113.3], "iao_charge": 1.06}], "distances_between_its_neighbours_angstrom": [3.01, 3.07, 3.12, 3.12, 3.13, 3.18]}, "band_edges_eV": {"HSE06": {"4H-SiC": {"valence": 0.0, "conduction": 3.13}, "amorphous SiO₂": {"valence": -2.15, "conduction": 5.32}}, "HISS": {"4H-SiC": {"valence": 0.0, "conduction": 3.67}, "amorphous SiO₂": {"valence": -2.48, "conduction": 6.06}}, "TASK": {"4H-SiC": {"valence": 0.0, "conduction": 2.96}, "amorphous SiO₂": {"valence": -1.96, "conduction": 6.54}}, "r²SCAN": {"4H-SiC": {"valence": 0.0, "conduction": 2.6}, "amorphous SiO₂": {"valence": -1.73, "conduction": 4.64}}, "G₀W₀ from HSE06, in the bulk crystal, on HSE06's scale, with no like correction to the defect's levels": {"known_error": "G₀W₀'s edges aren't shown to be better than the hybrids'. It has no vertex terms or vibrations, its gap of Si is 1.41 eV, or 26% over the 1.12 measured at room temperature, and a start from r²SCAN made seven crystals' gaps 6 to 15% narrower.", "4H-SiC": {"valence": -0.68, "conduction": 3.01}}}, "lowest held charges as the Fermi level rises through the gap of 4H-SiC": {"HSE06": ["+2", "+1", "0", "−2", "−3"], "HISS": ["+2", "+1", "0", "−1", "−2", "−3"], "TASK": ["+2", "+1", "0", "−1", "−2", "−3"], "r²SCAN": ["+2", "+1", "0", "−1", "−2"]}, "charge_transition_levels": [{"charges": "+2/+1", "eV": {"HSE06": 1.08, "HISS": 1.29, "TASK": 0.8, "r²SCAN": 0.68}, "against 4H-SiC": {"in the gap": ["HSE06", "HISS", "TASK", "r²SCAN"]}, "in_HSE06": {"both_charges_can_be_the_lowest": true, "mass_weighted_distortion_angstrom_root_u": 1.0, "from the edges of 4H-SiC, eV": {"over_valence": 1.08, "under_conduction": 2.05}, "from the edges of amorphous SiO₂, eV": {"over_valence": 3.24, "under_conduction": 4.24}, "at the fixed atoms of charge +2": {"vertical_level_eV": 1.5, "relaxation_energy_eV": 0.41}, "at the fixed atoms of charge +1": {"vertical_level_eV": 0.64, "relaxation_energy_eV": 0.45}, "eV in a cell of twice the area": 1.1}}, {"charges": "+1/0", "eV": {"HSE06": 1.82, "HISS": 2.16, "TASK": 1.5, "r²SCAN": 1.4}, "against 4H-SiC": {"in the gap": ["HSE06", "HISS", "TASK", "r²SCAN"]}, "in_HSE06": {"both_charges_can_be_the_lowest": true, "mass_weighted_distortion_angstrom_root_u": 2.2, "from the edges of 4H-SiC, eV": {"over_valence": 1.82, "under_conduction": 1.31}, "from the edges of amorphous SiO₂, eV": {"over_valence": 3.97, "under_conduction": 3.5}, "at the fixed atoms of charge +1": {"vertical_level_eV": 2.39, "relaxation_energy_eV": 0.56}, "at the fixed atoms of charge 0": {"vertical_level_eV": 1.36, "relaxation_energy_eV": 0.46}, "eV in a cell of twice the area": 1.84}}, {"charges": "0/−1", "eV": {"HSE06": 2.64, "HISS": 2.58, "TASK": 1.53, "r²SCAN": 1.79}, "against 4H-SiC": {"in the gap": ["HSE06", "HISS", "TASK", "r²SCAN"]}, "in_HSE06": {"both_charges_can_be_the_lowest": false, "mass_weighted_distortion_angstrom_root_u": 10.4, "note": "The two charges differ in their bonds, so the distortion and any relaxation energy include that rebonding, which may have a barrier.", "from the edges of 4H-SiC, eV": {"over_valence": 2.64, "under_conduction": 0.49}, "from the edges of amorphous SiO₂, eV": {"over_valence": 4.79, "under_conduction": 2.68}, "at the fixed atoms of charge 0": {"vertical_level_eV": 3.19, "relaxation_energy_eV": 0.55}, "at the fixed atoms of charge −1": {"vertical_level_eV": 1.18, "relaxation_energy_eV": 1.46}, "eV in a cell of twice the area": 2.62}}, {"charges": "0/−2", "eV": {"HSE06": 2.54, "HISS": 2.73, "TASK": 1.78, "r²SCAN": 1.92}, "against 4H-SiC": {"in the gap": ["HSE06", "HISS", "TASK", "r²SCAN"]}, "in_HSE06": {"both_charges_can_be_the_lowest": true, "mass_weighted_distortion_angstrom_root_u": 10.2, "note": "The two charges differ in their bonds, so the distortion and any relaxation energy include that rebonding, which may have a barrier.", "from the edges of 4H-SiC, eV": {"over_valence": 2.54, "under_conduction": 0.59}, "from the edges of amorphous SiO₂, eV": {"over_valence": 4.69, "under_conduction": 2.78}, "eV in a cell of twice the area": 2.53}}, {"charges": "−1/−2", "eV": {"HSE06": 2.44, "HISS": 2.89, "TASK": 2.02, "r²SCAN": 2.04}, "against 4H-SiC": {"in the gap": ["HSE06", "HISS", "TASK", "r²SCAN"]}, "in_HSE06": {"both_charges_can_be_the_lowest": false, "mass_weighted_distortion_angstrom_root_u": 1.2, "from the edges of 4H-SiC, eV": {"over_valence": 2.44, "under_conduction": 0.69}, "from the edges of amorphous SiO₂, eV": {"over_valence": 4.59, "under_conduction": 2.88}, "at the fixed atoms of charge −1": {"vertical_level_eV": 2.88, "relaxation_energy_eV": 0.43}, "at the fixed atoms of charge −2": {"vertical_level_eV": 1.98, "relaxation_energy_eV": 0.47}, "eV in a cell of twice the area": 2.45}}, {"charges": "−2/−3", "eV": {"HSE06": 3.03, "HISS": 3.48, "TASK": 2.69, "r²SCAN": 2.67}, "against 4H-SiC": {"in the gap": ["HSE06", "HISS", "TASK"], "over the conduction edge": ["r²SCAN"]}, "in_HSE06": {"both_charges_can_be_the_lowest": true, "mass_weighted_distortion_angstrom_root_u": 1.0, "from the edges of 4H-SiC, eV": {"over_valence": 3.03, "under_conduction": 0.11}, "from the edges of amorphous SiO₂, eV": {"over_valence": 5.18, "under_conduction": 2.29}, "at the fixed atoms of charge −2": {"vertical_level_eV": 3.47, "relaxation_energy_eV": 0.45}, "at the fixed atoms of charge −3": {"vertical_level_eV": 2.62, "relaxation_energy_eV": 0.4}, "eV in a cell of twice the area": 3.01}}, {"charges": "−3/−4", "eV": {"HSE06": 3.66, "HISS": 4.17, "TASK": 3.33, "r²SCAN": 3.27}, "against 4H-SiC": {"over the conduction edge": ["HSE06", "HISS", "TASK", "r²SCAN"]}, "in_HSE06": {"both_charges_can_be_the_lowest": true, "mass_weighted_distortion_angstrom_root_u": 0.9, "from the edges of 4H-SiC, eV": {"over_valence": 3.66, "under_conduction": -0.53}, "from the edges of amorphous SiO₂, eV": {"over_valence": 5.82, "under_conduction": 1.66}, "at the fixed atoms of charge −3": {"vertical_level_eV": 4.11, "relaxation_energy_eV": 0.45}, "at the fixed atoms of charge −4": {"vertical_level_eV": 3.24, "relaxation_energy_eV": 0.42}, "eV in a cell of twice the area": 3.57}}], "U = E(q+1) + E(q−1) − 2E(q), in eV, by q": {"+1": {"HSE06": 0.74, "HISS": 0.87, "TASK": 0.7, "r²SCAN": 0.71}, "0": {"HSE06": 0.82, "HISS": 0.41, "TASK": 0.03, "r²SCAN": 0.39}, "−1": {"HSE06": -0.2, "HISS": 0.31, "TASK": 0.49, "r²SCAN": 0.25}, "−2": {"HSE06": 0.59, "HISS": 0.59, "TASK": 0.67, "r²SCAN": 0.63}, "−3": {"HSE06": 0.64, "HISS": 0.69, "TASK": 0.64, "r²SCAN": 0.6}}, "charge_states": [{"charge": "+2", "formation_energy_eV": {"HSE06": 3.78, "HISS": 3.82, "r²SCAN": 4.53}, "in_HSE06": {"net_spin_moment_mu_B": 0, "atoms": [{"atom": "C133", "bonds_angstrom": {"C144": 1.551, "Si145": 1.912, "Si110": 1.924, "Si146": 2.035}, "bond_angles_degrees": [100.4, 104.8, 105.1, 107.8, 108.2, 128.4], "iao_charge": -0.77, "iao_charge_in_the_clean_stack": -1.09}, {"atom": "C143", "bonds_angstrom": {"C144": 1.494, "Si169": 1.926, "Si129": 1.971, "Si141": 1.974}, "bond_angles_degrees": [99.3, 103.0, 104.4, 110.4, 117.1, 119.1], "iao_charge": -0.77, "iao_charge_in_the_clean_stack": -1.12}, {"atom": "C144", "bonds_angstrom": {"C143": 1.494, "C108": 1.495, "C133": 1.551}, "bond_angles_degrees": [118.8, 119.7, 119.8], "iao_charge": 0.18, "iao_charge_in_the_clean_stack": -1.11}, {"atom": "C108", "bonds_angstrom": {"C144": 1.495, "Si100": 1.955, "Si106": 1.978, "Si99": 1.993}, "bond_angles_degrees": [99.0, 102.7, 103.6, 104.3, 121.1, 123.1], "iao_charge": -0.71, "iao_charge_in_the_clean_stack": -1.05}, {"atom": "Si132", "bonds_angstrom": {"C115": 1.828, "C150": 1.853, "C134": 1.873}, "bond_angles_degrees": [112.2, 113.0, 113.9], "iao_charge": 0.91, "iao_charge_in_the_clean_stack": 1.06}, {"atom": "Si142", "bonds_angstrom": {"C127": 1.858, "C156": 1.862, "C159": 1.868}, "bond_angles_degrees": [107.2, 110.8, 113.5], "iao_charge": 0.81, "iao_charge_in_the_clean_stack": 1.08}, {"atom": "Si192", "bonds_angstrom": {"O261": 1.563, "O225": 1.629, "O210": 1.637}, "bond_angles_degrees": [110.8, 112.2, 116.2], "iao_charge": 1.54, "iao_charge_in_the_clean_stack": 1.64}], "distances_across_the_defect_angstrom": {"C143–C144": 1.49, "C144–C108": 1.5, "C133–C144": 1.55, "C143–C108": 2.57, "C133–C143": 2.63, "C133–C108": 2.64}, "new_bonds_angstrom": {"C108–C144": 1.5, "C133–C144": 1.55, "C143–C144": 1.49}, "broken_bonds_angstrom": {"Si132–C144": 3.56, "Si142–C144": 3.54, "C144–Si192": 4.57}, "largest_move_of_a_host_atom_angstrom": {"within 5 Å": 2.49, "beyond": 0.12}, "localised_orbitals": [{"eV": 1.35, "spin": "both", "filling": 0.0, "share_on_the_near_atoms": 0.72, "largest_shares": {"C144": 0.29, "C108": 0.07, "C143": 0.06}}, {"eV": 2.08, "spin": "both", "filling": 0.0, "share_on_the_near_atoms": 0.5, "largest_shares": {"Si132": 0.28, "Si142": 0.1, "Si192": 0.06, "C134": 0.05}}], "included_correction_for_periodic_images_eV": 0.41, "near_atoms_angstrom": {"C144": [-0.45, 0.17, -0.37], "C143": [-1.42, -0.49, 0.56], "C133": [-0.1, 1.66, -0.17], "C108": [-0.1, -0.51, -1.65], "Si169": [-1.54, 0.2, 2.35], "Si141": [-1.55, -2.46, 0.57], "Si146": [1.47, 2.47, 0.85], "Si145": [-1.56, 2.49, 0.74], "Si142": [1.51, -2.53, 0.8], "Si100": [1.44, 0.05, -2.7], "Si132": [3.09, -0.02, -0.12], "Si106": [-0.08, -2.48, -1.86], "O215": [-1.29, 1.79, 2.21], "Si110": [-0.05, 2.51, -1.9], "Si129": [-3.19, 0.05, -0.12], "Si99": [-1.67, 0.05, -2.74], "O230": [-0.57, -0.78, 3.19], "C156": [-0.09, -3.07, 1.59], "C134": [2.99, 1.84, -0.03], "C115": [2.97, -0.64, -1.84], "C127": [1.47, -3.1, -0.97], "Si192": [2.73, -0.99, 2.7], "O261": [2.02, -0.23, 3.86], "C150": [4.52, -0.72, 0.83], "C159": [3.03, -3.19, 1.67], "O210": [4.17, -0.38, 2.2], "O225": [2.85, -2.59, 2.99]}}, "change of HSE06's formation energy in a cell of twice the area, eV": -0.02, "higher_forms_without_the_electronic_search": {"HSE06": [{"eV_higher": 0.07, "net_spin_moment_mu_B": 0, "new_bonds_angstrom": {"C108–C144": 1.54, "Si132–C143": 1.95, "C133–C144": 1.53, "Si142–C143": 1.92, "C143–C144": 1.52, "C143–Si192": 2.03, "Si169–O242": 1.79}, "broken_bonds_angstrom": {"Si129–C143": 4.61, "Si132–C144": 2.63, "Si141–C143": 3.71, "Si142–C144": 2.92, "C143–Si169": 4.36, "C144–Si192": 3.42}}], "r²SCAN": [{"eV_higher": 0.08, "net_spin_moment_mu_B": 0, "new_bonds_angstrom": {"C108–C144": 1.55, "Si132–C143": 1.95, "C133–C144": 1.53, "Si142–C143": 1.92, "C143–C144": 1.53, "C143–Si192": 2.03, "Si169–O242": 1.79}, "broken_bonds_angstrom": {"Si129–C143": 4.61, "Si132–C144": 2.63, "Si141–C143": 3.7, "Si142–C144": 2.93, "C143–Si169": 4.36, "C144–Si192": 3.43}}, {"eV_higher": 0.7, "net_spin_moment_mu_B": 0, "new_bonds_angstrom": {"C108–Si132": 1.96, "C108–Si142": 1.95, "C108–C144": 1.53, "C108–Si192": 2.09, "C133–C144": 1.55, "C143–C144": 1.54}, "broken_bonds_angstrom": {"Si99–C108": 4.7, "Si100–C108": 3.69, "Si106–C108": 3.73, "Si132–C144": 2.96, "Si142–C144": 2.97, "C144–Si192": 3.33}}, {"eV_higher": 0.85, "net_spin_moment_mu_B": 0, "new_bonds_angstrom": {"C108–C143": 1.55, "Si129–Si169": 2.61, "C133–C143": 1.54, "C143–C144": 1.53}, "broken_bonds_angstrom": {"Si129–C143": 3.62, "Si141–C143": 3.71, "C143–Si169": 3.42}}]}}, {"charge": "+1", "formation_energy_eV": {"HSE06": 4.87, "HISS": 5.11, "r²SCAN": 5.21}, "in_HSE06": {"net_spin_moment_mu_B": 1, "atoms": [{"atom": "C133", "bonds_angstrom": {"C144": 1.579, "Si145": 1.891, "Si110": 1.908, "Si146": 1.985}, "bond_angles_degrees": [101.9, 104.6, 106.1, 107.9, 107.9, 126.4], "iao_charge": -0.77, "iao_charge_in_the_clean_stack": -1.09}, {"atom": "C143", "bonds_angstrom": {"C144": 1.557, "Si169": 1.895, "Si129": 1.915, "Si141": 1.939}, "bond_angles_degrees": [100.8, 104.5, 106.4, 110.6, 115.1, 117.3], "iao_charge": -0.81, "iao_charge_in_the_clean_stack": -1.12}, {"atom": "C144", "bonds_angstrom": {"C108": 1.552, "C143": 1.557, "C133": 1.579}, "bond_angles_degrees": [116.8, 118.7, 119.7], "iao_charge": -0.03, "iao_charge_in_the_clean_stack": -1.11}, {"atom": "C108", "bonds_angstrom": {"C144": 1.552, "Si99": 1.912, "Si100": 1.921, "Si106": 1.943}, "bond_angles_degrees": [102.0, 103.1, 105.8, 106.4, 118.1, 120.2], "iao_charge": -0.75, "iao_charge_in_the_clean_stack": -1.05}, {"atom": "Si132", "bonds_angstrom": {"C115": 1.82, "C150": 1.851, "C134": 1.861}, "bond_angles_degrees": [113.1, 113.6, 114.1], "iao_charge": 0.95, "iao_charge_in_the_clean_stack": 1.06}, {"atom": "Si142", "bonds_angstrom": {"C156": 1.864, "C127": 1.874, "C159": 1.877, "Si192": 2.638}, "bond_angles_degrees": [62.0, 105.3, 106.3, 109.7, 113.5, 147.8], "iao_charge": 0.79, "iao_charge_in_the_clean_stack": 1.08}, {"atom": "Si192", "bonds_angstrom": {"O261": 1.574, "O225": 1.638, "O210": 1.648, "Si142": 2.638}, "bond_angles_degrees": [69.8, 109.2, 111.4, 113.4, 114.2, 128.3], "iao_charge": 1.48, "iao_charge_in_the_clean_stack": 1.64}], "distances_across_the_defect_angstrom": {"C144–C108": 1.55, "C143–C144": 1.56, "C133–C144": 1.58, "C143–C108": 2.65, "C133–C143": 2.7, "C133–C108": 2.71}, "new_bonds_angstrom": {"C108–C144": 1.55, "C133–C144": 1.58, "C143–C144": 1.56}, "broken_bonds_angstrom": {"Si132–C144": 3.49, "Si142–C144": 3.48, "C144–Si192": 4.46}, "largest_move_of_a_host_atom_angstrom": {"within 5 Å": 2.43, "beyond": 0.11}, "hirshfeld_spins": {"C144": 0.45}, "hyperfine_couplings_MHz": [{"atom": "C144", "isotope": "C-13", "isotropic": 114.6, "principal_values": [56.1, 56.3, 231.4]}, {"atom": "Si192", "isotope": "Si-29", "isotropic": -91.3, "principal_values": [-102.6, -85.7, -85.6]}, {"atom": "Si129", "isotope": "Si-29", "isotropic": -82.9, "principal_values": [-95.0, -77.4, -76.4]}, {"atom": "Si99", "isotope": "Si-29", "isotropic": -67.2, "principal_values": [-77.9, -62.6, -61.3]}], "localised_orbitals": [{"eV": 0.79, "spin": "up", "filling": 1.0, "share_on_the_near_atoms": 0.75, "largest_shares": {"C144": 0.34, "C108": 0.07, "C143": 0.07}}, {"eV": 2.18, "spin": "down", "filling": 0.0, "share_on_the_near_atoms": 0.5, "largest_shares": {"Si132": 0.23, "Si192": 0.11, "C144": 0.09, "Si142": 0.07}}, {"eV": 2.34, "spin": "up", "filling": 0.0, "share_on_the_near_atoms": 0.48, "largest_shares": {"Si132": 0.31, "Si192": 0.08, "Si142": 0.07, "C134": 0.05}}, {"eV": 2.83, "spin": "down", "filling": 0.0, "share_on_the_near_atoms": 0.61, "largest_shares": {"C144": 0.2, "Si132": 0.1, "Si142": 0.09, "Si192": 0.04}}], "included_correction_for_periodic_images_eV": 0.11, "near_atoms_angstrom": {"C144": [-0.39, 0.16, -0.34], "C143": [-1.46, -0.51, 0.57], "C133": [-0.08, 1.69, -0.15], "C108": [-0.12, -0.52, -1.71], "Si169": [-1.55, 0.17, 2.34], "Si141": [-1.54, -2.44, 0.58], "Si146": [1.46, 2.47, 0.84], "Si145": [-1.55, 2.48, 0.73], "Si142": [1.51, -2.51, 0.83], "Si100": [1.43, 0.04, -2.71], "Si106": [-0.06, -2.45, -1.86], "Si132": [3.09, 0.0, -0.15], "O215": [-1.31, 1.77, 2.2], "Si110": [-0.05, 2.51, -1.87], "Si129": [-3.17, 0.04, -0.11], "Si99": [-1.64, 0.04, -2.73], "O230": [-0.59, -0.78, 3.23], "C156": [-0.09, -3.08, 1.6], "C134": [3.0, 1.85, -0.03], "C127": [1.47, -3.09, -0.95], "C115": [2.97, -0.63, -1.85], "Si192": [2.69, -1.02, 2.66], "O261": [2.02, -0.25, 3.86], "C150": [4.49, -0.72, 0.83], "O210": [4.13, -0.38, 2.19], "C159": [3.04, -3.2, 1.68], "O225": [2.89, -2.61, 3.01]}}, "change of HSE06's formation energy in a cell of twice the area, eV": 0.0, "higher_forms_without_the_electronic_search": {"r²SCAN": [{"eV_higher": 0.81, "net_spin_moment_mu_B": 1, "new_bonds_angstrom": {"C108–C133": 1.58, "C108–C143": 1.61, "C108–C144": 1.59}, "broken_bonds_angstrom": {"Si99–C108": 3.62, "Si100–C108": 3.57, "Si106–C108": 3.65}}, {"eV_higher": 0.92, "net_spin_moment_mu_B": 1, "new_bonds_angstrom": {"C108–C143": 1.61, "Si129–Si169": 2.56, "C133–C143": 1.59, "C143–C144": 1.59}, "broken_bonds_angstrom": {"Si129–C143": 3.55, "Si141–C143": 3.66, "C143–Si169": 3.35}}]}}, {"charge": "0", "formation_energy_eV": {"HSE06": 6.69, "HISS": 7.28, "r²SCAN": 6.61}, "in_HSE06": {"net_spin_moment_mu_B": 0, "atoms": [{"atom": "C133", "bonds_angstrom": {"C144": 1.582, "Si145": 1.886, "Si110": 1.902, "Si146": 1.982}, "bond_angles_degrees": [102.6, 104.7, 105.8, 108.5, 108.5, 124.9], "iao_charge": -0.77, "iao_charge_in_the_clean_stack": -1.09}, {"atom": "C143", "bonds_angstrom": {"C144": 1.573, "Si169": 1.891, "Si129": 1.922, "Si141": 1.94}, "bond_angles_degrees": [100.4, 104.5, 107.4, 110.2, 114.9, 117.4], "iao_charge": -0.81, "iao_charge_in_the_clean_stack": -1.12}, {"atom": "C144", "bonds_angstrom": {"C108": 1.557, "C143": 1.573, "C133": 1.582}, "bond_angles_degrees": [116.0, 118.2, 119.5], "iao_charge": -0.05, "iao_charge_in_the_clean_stack": -1.11}, {"atom": "C108", "bonds_angstrom": {"C144": 1.557, "Si99": 1.9, "Si100": 1.923, "Si106": 1.938}, "bond_angles_degrees": [103.0, 103.2, 106.8, 106.9, 117.4, 118.7], "iao_charge": -0.75, "iao_charge_in_the_clean_stack": -1.05}, {"atom": "Si132", "bonds_angstrom": {"C115": 1.844, "C150": 1.886, "C134": 1.892}, "bond_angles_degrees": [109.5, 110.8, 112.5], "iao_charge": 0.74, "iao_charge_in_the_clean_stack": 1.06}, {"atom": "Si142", "bonds_angstrom": {"C156": 1.885, "C159": 1.907, "C127": 1.943, "Si192": 2.425}, "bond_angles_degrees": [64.4, 102.1, 105.8, 108.3, 114.0, 149.5], "iao_charge": 0.71, "iao_charge_in_the_clean_stack": 1.08}, {"atom": "Si192", "bonds_angstrom": {"O261": 1.595, "O225": 1.658, "O210": 1.664, "Si142": 2.425}, "bond_angles_degrees": [77.7, 106.7, 107.7, 112.6, 113.0, 132.8], "iao_charge": 1.4, "iao_charge_in_the_clean_stack": 1.64}], "distances_across_the_defect_angstrom": {"C144–C108": 1.56, "C143–C144": 1.57, "C133–C144": 1.58, "C143–C108": 2.65, "C133–C143": 2.71, "C133–C108": 2.71}, "new_bonds_angstrom": {"C108–C144": 1.56, "C133–C144": 1.58, "Si142–Si192": 2.42, "C143–C144": 1.57}, "broken_bonds_angstrom": {"Si132–C144": 3.33, "Si142–C144": 3.45, "C144–Si192": 4.43}, "largest_move_of_a_host_atom_angstrom": {"within 5 Å": 2.39, "beyond": 0.54}, "hirshfeld_spins": {"C144": 0.42, "Si132": -0.31, "Si192": -0.1}, "localised_orbitals": [{"eV": 1.27, "spin": "up", "filling": 1.0, "share_on_the_near_atoms": 0.75, "largest_shares": {"C144": 0.34, "C108": 0.07, "C143": 0.06}}, {"eV": 1.51, "spin": "down", "filling": 1.0, "share_on_the_near_atoms": 0.47, "largest_shares": {"Si132": 0.28, "Si192": 0.12, "Si142": 0.08, "C144": 0.05}}, {"eV": 3.15, "spin": "up", "filling": 0.0, "share_on_the_near_atoms": 0.46, "largest_shares": {"Si132": 0.29, "Si192": 0.08, "Si142": 0.07, "C144": 0.04}}, {"eV": 3.29, "spin": "down", "filling": 0.0, "share_on_the_near_atoms": 0.69, "largest_shares": {"C144": 0.3, "Si132": 0.06}}], "included_correction_for_periodic_images_eV": 0.0, "near_atoms_angstrom": {"C144": [-0.35, 0.15, -0.33], "C143": [-1.45, -0.51, 0.57], "C133": [-0.07, 1.7, -0.15], "C108": [-0.11, -0.51, -1.72], "Si169": [-1.55, 0.16, 2.33], "Si141": [-1.54, -2.45, 0.59], "Si132": [2.98, 0.0, -0.16], "Si146": [1.48, 2.46, 0.83], "Si145": [-1.54, 2.48, 0.73], "Si142": [1.53, -2.44, 0.94], "Si106": [-0.04, -2.44, -1.83], "Si100": [1.44, 0.04, -2.71], "O215": [-1.31, 1.77, 2.2], "Si110": [-0.04, 2.52, -1.87], "Si129": [-3.16, 0.04, -0.11], "Si99": [-1.63, 0.04, -2.73], "O230": [-0.61, -0.8, 3.25], "C156": [-0.1, -3.1, 1.62], "C127": [1.48, -3.06, -0.9], "C134": [3.01, 1.88, -0.06], "C115": [2.99, -0.62, -1.9], "Si192": [2.61, -1.15, 2.69], "O261": [2.05, -0.33, 3.94], "C150": [4.42, -0.72, 0.81], "O210": [4.0, -0.39, 2.17], "C159": [3.07, -3.24, 1.72], "O225": [3.03, -2.7, 3.09]}}, "change of HSE06's formation energy in a cell of twice the area, eV": 0.02, "higher_forms_without_the_electronic_search": {"r²SCAN": [{"eV_higher": 0.79, "net_spin_moment_mu_B": 2}, {"eV_higher": 1.03, "net_spin_moment_mu_B": 4}, {"eV_higher": 1.19, "net_spin_moment_mu_B": 0, "new_bonds_angstrom": {"C108–C143": 1.59, "Si129–Si169": 2.43, "C133–C143": 1.6, "C143–C144": 1.58}, "broken_bonds_angstrom": {"Si129–C143": 3.48, "Si141–C143": 3.33, "C143–Si169": 3.41}}, {"eV_higher": 1.28, "net_spin_moment_mu_B": 0, "new_bonds_angstrom": {"C108–C133": 1.54, "Si110–Si145": 2.55, "C133–C143": 1.52, "C133–C144": 1.58, "Si145–Si146": 2.54}, "broken_bonds_angstrom": {"Si110–C133": 3.45, "C133–Si145": 3.21, "C133–Si146": 3.67}}, {"eV_higher": 1.44, "net_spin_moment_mu_B": 0, "new_bonds_angstrom": {"C108–Si132": 1.93, "C108–Si142": 1.92, "C108–C144": 1.57, "C108–Si192": 2.0, "C133–C144": 1.56, "C143–C144": 1.63}, "broken_bonds_angstrom": {"Si99–C108": 4.61, "Si100–C108": 3.64, "Si106–C108": 3.81, "Si132–C144": 2.9, "Si142–C144": 2.94, "C144–Si192": 3.34}}, {"eV_higher": 1.76, "net_spin_moment_mu_B": 0}]}}, {"charge": "−1", "formation_energy_eV": {"HSE06": 9.33, "HISS": 9.85, "r²SCAN": 8.4}, "in_HSE06": {"net_spin_moment_mu_B": 3, "atoms": [{"atom": "C133", "bonds_angstrom": {"Si145": 1.816, "Si110": 1.831, "Si146": 1.84}, "bond_angles_degrees": [111.6, 113.9, 116.2], "iao_charge": -0.94, "iao_charge_in_the_clean_stack": -1.09}, {"atom": "C143", "bonds_angstrom": {"Si129": 1.81, "Si169": 1.82, "Si141": 1.829}, "bond_angles_degrees": [107.6, 113.5, 120.8], "iao_charge": -1.01, "iao_charge_in_the_clean_stack": -1.12}, {"atom": "C144", "bonds_angstrom": {"Si142": 1.831, "Si132": 1.831, "Si192": 1.85}, "bond_angles_degrees": [100.2, 103.8, 116.6], "iao_charge": -0.91, "iao_charge_in_the_clean_stack": -1.11}, {"atom": "C108", "bonds_angstrom": {"Si99": 1.825, "Si100": 1.833, "Si106": 1.836}, "bond_angles_degrees": [112.7, 113.7, 114.1], "iao_charge": -0.94, "iao_charge_in_the_clean_stack": -1.05}], "distances_across_the_defect_angstrom": {"C143–C108": 3.21, "C133–C108": 3.33, "C133–C143": 3.36, "C133–C144": 3.5, "C143–C144": 3.54, "C144–C108": 3.58}, "largest_move_of_a_host_atom_angstrom": {"within 5 Å": 0.32, "beyond": 0.21}, "hirshfeld_spins": {"C144": 0.58, "C133": 0.5, "C108": 0.45, "C143": 0.43}, "hyperfine_couplings_MHz": [{"atom": "C144", "isotope": "C-13", "isotropic": 65.4, "principal_values": [45.4, 45.5, 105.4]}, {"atom": "C133", "isotope": "C-13", "isotropic": 45.5, "principal_values": [27.4, 27.5, 81.6]}, {"atom": "C108", "isotope": "C-13", "isotropic": 48.1, "principal_values": [31.8, 32.0, 80.5]}, {"atom": "C143", "isotope": "C-13", "isotropic": 46.3, "principal_values": [30.8, 31.0, 77.1]}], "localised_orbitals": [{"eV": 0.34, "spin": "up", "filling": 1.0, "share_on_the_near_atoms": 0.43, "largest_shares": {"C144": 0.15, "C108": 0.09, "C159": 0.08, "C143": 0.06}}, {"eV": 0.6, "spin": "up", "filling": 1.0, "share_on_the_near_atoms": 0.6, "largest_shares": {"C133": 0.28, "C143": 0.15, "C108": 0.05, "C155": 0.04}}, {"eV": 0.73, "spin": "up", "filling": 1.0, "share_on_the_near_atoms": 0.61, "largest_shares": {"C108": 0.23, "C143": 0.18, "C133": 0.05, "C144": 0.04}}, {"eV": 1.04, "spin": "down", "filling": 1.0, "share_on_the_near_atoms": 0.7, "largest_shares": {"C143": 0.2, "C108": 0.17, "C133": 0.13, "C144": 0.06}}, {"eV": 2.72, "spin": "down", "filling": 0.0, "share_on_the_near_atoms": 0.73, "largest_shares": {"C144": 0.23, "C108": 0.15, "C143": 0.11, "C133": 0.1}}, {"eV": 2.85, "spin": "down", "filling": 0.0, "share_on_the_near_atoms": 0.76, "largest_shares": {"C143": 0.24, "C108": 0.17, "C133": 0.14, "C144": 0.04}}, {"eV": 3.09, "spin": "down", "filling": 0.0, "share_on_the_near_atoms": 0.73, "largest_shares": {"C144": 0.26, "C133": 0.21, "C108": 0.08, "C143": 0.05}}], "included_correction_for_periodic_images_eV": 0.11, "near_atoms_angstrom": {"C143": [-1.74, -0.69, 0.76], "C133": [0.02, 2.05, -0.08], "C108": [-0.08, -0.68, -1.99], "C144": [1.79, -0.75, 1.06], "Si169": [-1.62, 0.11, 2.39], "Si132": [2.99, 0.03, -0.09], "Si142": [1.41, -2.52, 0.77], "Si145": [-1.54, 2.45, 0.76], "Si141": [-1.61, -2.51, 0.6], "Si100": [1.45, 0.01, -2.72], "Si146": [1.52, 2.56, 0.85], "Si110": [-0.03, 2.5, -1.85], "O215": [-1.36, 1.71, 2.22], "Si106": [-0.06, -2.51, -1.9], "Si99": [-1.61, 0.0, -2.71], "Si129": [-3.17, 0.01, -0.1], "O230": [-0.62, -0.82, 3.3], "Si192": [2.73, -0.87, 2.66]}}, "change of HSE06's formation energy in a cell of twice the area, eV": -0.01, "higher_forms_without_the_electronic_search": {"HSE06": [{"eV_higher": 0.05, "net_spin_moment_mu_B": 1}], "r²SCAN": [{"eV_higher": 0.05, "net_spin_moment_mu_B": 1}, {"eV_higher": 0.61, "net_spin_moment_mu_B": 1, "new_bonds_angstrom": {"C108–C144": 1.57, "C133–C144": 1.59, "Si142–Si192": 2.35, "C143–C144": 1.58}, "broken_bonds_angstrom": {"Si132–C144": 3.29, "Si142–C144": 3.37, "C144–Si192": 4.56}}, {"eV_higher": 1.52, "net_spin_moment_mu_B": 3, "new_bonds_angstrom": {"C108–C144": 1.57, "C133–C144": 1.58, "C143–C144": 1.56}, "broken_bonds_angstrom": {"Si132–C144": 3.37, "Si142–C144": 3.4, "C144–Si192": 4.49}}, {"eV_higher": 2.55, "net_spin_moment_mu_B": 3, "new_bonds_angstrom": {"C108–C144": 1.57, "C133–C144": 1.55, "Si142–Si192": 2.42}, "broken_bonds_angstrom": {"Si142–C144": 3.19, "C144–Si192": 4.15}}]}}, {"charge": "−2", "formation_energy_eV": {"HSE06": 11.77, "HISS": 12.74, "r²SCAN": 10.44}, "in_HSE06": {"net_spin_moment_mu_B": 2, "atoms": [{"atom": "C133", "bonds_angstrom": {"Si145": 1.812, "Si110": 1.828, "Si146": 1.838}, "bond_angles_degrees": [112.2, 114.6, 117.4], "iao_charge": -0.9, "iao_charge_in_the_clean_stack": -1.09}, {"atom": "C143", "bonds_angstrom": {"Si129": 1.81, "Si169": 1.822, "Si141": 1.833}, "bond_angles_degrees": [109.0, 114.7, 121.7], "iao_charge": -0.94, "iao_charge_in_the_clean_stack": -1.12}, {"atom": "C144", "bonds_angstrom": {"Si132": 1.797, "Si142": 1.806, "Si192": 1.806}, "bond_angles_degrees": [97.3, 100.5, 111.3], "iao_charge": -1.22, "iao_charge_in_the_clean_stack": -1.11}, {"atom": "C108", "bonds_angstrom": {"Si99": 1.794, "Si100": 1.809, "Si106": 1.812}, "bond_angles_degrees": [111.0, 113.0, 113.3], "iao_charge": -1.1, "iao_charge_in_the_clean_stack": -1.05}], "distances_across_the_defect_angstrom": {"C143–C108": 3.21, "C133–C108": 3.32, "C133–C144": 3.42, "C133–C143": 3.43, "C143–C144": 3.49, "C144–C108": 3.53}, "largest_move_of_a_host_atom_angstrom": {"within 5 Å": 0.28, "beyond": 0.23}, "hirshfeld_spins": {"C133": 0.54, "C143": 0.51, "C108": 0.18}, "hyperfine_couplings_MHz": [{"atom": "C133", "isotope": "C-13", "isotropic": 65.6, "principal_values": [35.4, 35.9, 125.6]}, {"atom": "C143", "isotope": "C-13", "isotropic": 65.3, "principal_values": [36.8, 37.3, 121.8]}, {"atom": "C108", "isotope": "C-13", "isotropic": 43.1, "principal_values": [33.2, 33.8, 62.4]}, {"atom": "C144", "isotope": "C-13", "isotropic": 18.5, "principal_values": [14.8, 15.2, 25.6]}], "localised_orbitals": [{"eV": 1.32, "spin": "down", "filling": 1.0, "share_on_the_near_atoms": 0.67, "largest_shares": {"C108": 0.21, "C144": 0.14, "C143": 0.1, "C133": 0.07}}, {"eV": 1.57, "spin": "up", "filling": 1.0, "share_on_the_near_atoms": 0.71, "largest_shares": {"C108": 0.48}}, {"eV": 1.89, "spin": "up", "filling": 1.0, "share_on_the_near_atoms": 0.68, "largest_shares": {"C144": 0.51}}, {"eV": 2.18, "spin": "down", "filling": 1.0, "share_on_the_near_atoms": 0.71, "largest_shares": {"C144": 0.38, "C108": 0.19}}, {"eV": 3.32, "spin": "down", "filling": 0.0, "share_on_the_near_atoms": 0.77, "largest_shares": {"C143": 0.38, "C108": 0.14}}, {"eV": 3.51, "spin": "down", "filling": 0.0, "share_on_the_near_atoms": 0.74, "largest_shares": {"C133": 0.44, "C143": 0.09}}], "included_correction_for_periodic_images_eV": 0.41, "near_atoms_angstrom": {"C143": [-1.77, -0.71, 0.78], "C108": [-0.1, -0.66, -1.96], "C133": [0.02, 2.08, -0.08], "C144": [1.7, -0.67, 1.08], "Si169": [-1.61, 0.11, 2.4], "Si142": [1.42, -2.43, 0.78], "Si132": [2.94, -0.01, -0.04], "Si145": [-1.54, 2.46, 0.76], "Si141": [-1.6, -2.53, 0.59], "Si100": [1.42, -0.01, -2.7], "Si146": [1.53, 2.54, 0.86], "O215": [-1.35, 1.7, 2.22], "Si106": [-0.06, -2.47, -1.89], "Si110": [-0.03, 2.5, -1.86], "Si99": [-1.59, -0.01, -2.71], "Si129": [-3.18, 0.01, -0.11], "O230": [-0.64, -0.83, 3.33], "Si192": [2.68, -0.85, 2.59]}}, "change of HSE06's formation energy in a cell of twice the area, eV": -0.01, "higher_forms_without_the_electronic_search": {"r²SCAN": [{"eV_higher": 0.49, "net_spin_moment_mu_B": 0}, {"eV_higher": 0.67, "net_spin_moment_mu_B": 2, "new_bonds_angstrom": {"C144–Si146": 2.03}, "broken_bonds_angstrom": {"Si146–C148": 3.03}}, {"eV_higher": 1.64, "net_spin_moment_mu_B": 0, "new_bonds_angstrom": {"C143–Si145": 1.99}, "broken_bonds_angstrom": {"Si145–C147": 3.05}}, {"eV_higher": 1.76, "net_spin_moment_mu_B": 0, "new_bonds_angstrom": {"C108–C144": 1.6, "C133–C144": 1.59, "Si142–Si192": 2.35, "C143–C144": 1.6}, "broken_bonds_angstrom": {"Si132–C144": 3.57, "Si142–C144": 3.65, "C144–Si192": 4.88}}]}}, {"charge": "−3", "formation_energy_eV": {"HSE06": 14.8, "HISS": 16.22, "r²SCAN": 13.11}, "in_HSE06": {"net_spin_moment_mu_B": 1, "atoms": [{"atom": "C133", "bonds_angstrom": {"Si145": 1.816, "Si110": 1.826, "Si146": 1.831}, "bond_angles_degrees": [112.8, 115.1, 117.3], "iao_charge": -0.88, "iao_charge_in_the_clean_stack": -1.09}, {"atom": "C143", "bonds_angstrom": {"Si129": 1.764, "Si169": 1.766, "Si141": 1.779}, "bond_angles_degrees": [107.8, 112.8, 121.4], "iao_charge": -1.25, "iao_charge_in_the_clean_stack": -1.12}, {"atom": "C144", "bonds_angstrom": {"Si132": 1.789, "Si192": 1.796, "Si142": 1.803}, "bond_angles_degrees": [97.5, 100.7, 111.6], "iao_charge": -1.22, "iao_charge_in_the_clean_stack": -1.11}, {"atom": "C108", "bonds_angstrom": {"Si100": 1.776, "Si99": 1.778, "Si106": 1.797}, "bond_angles_degrees": [112.5, 112.6, 115.0], "iao_charge": -1.17, "iao_charge_in_the_clean_stack": -1.05}], "distances_across_the_defect_angstrom": {"C143–C108": 3.25, "C133–C108": 3.35, "C133–C143": 3.4, "C133–C144": 3.42, "C143–C144": 3.47, "C144–C108": 3.55}, "largest_move_of_a_host_atom_angstrom": {"within 5 Å": 0.28, "beyond": 0.23}, "hirshfeld_spins": {"C133": 0.56}, "hyperfine_couplings_MHz": [{"atom": "C133", "isotope": "C-13", "isotropic": 130.4, "principal_values": [68.6, 68.8, 253.8]}, {"atom": "Si146", "isotope": "Si-29", "isotropic": 38.3, "principal_values": [35.6, 38.4, 40.9]}, {"atom": "Si145", "isotope": "Si-29", "isotropic": 33.5, "principal_values": [31.7, 33.6, 35.3]}, {"atom": "C144", "isotope": "C-13", "isotropic": 25.8, "principal_values": [21.5, 21.7, 34.4]}], "localised_orbitals": [{"eV": 2.43, "spin": "up", "filling": 1.0, "share_on_the_near_atoms": 0.7, "largest_shares": {"C144": 0.37, "C108": 0.19}}, {"eV": 2.56, "spin": "down", "filling": 1.0, "share_on_the_near_atoms": 0.71, "largest_shares": {"C144": 0.35, "C108": 0.2}}, {"eV": 2.77, "spin": "up", "filling": 1.0, "share_on_the_near_atoms": 0.74, "largest_shares": {"C143": 0.34, "C108": 0.14, "C144": 0.11}}, {"eV": 2.83, "spin": "down", "filling": 1.0, "share_on_the_near_atoms": 0.74, "largest_shares": {"C143": 0.35, "C108": 0.14, "C144": 0.09}}, {"eV": 4.01, "spin": "down", "filling": 0.0, "share_on_the_near_atoms": 0.73, "largest_shares": {"C133": 0.48}}], "included_correction_for_periodic_images_eV": 0.93, "near_atoms_angstrom": {"C143": [-1.75, -0.7, 0.78], "C133": [0.02, 2.08, -0.07], "C108": [-0.07, -0.66, -2.0], "C144": [1.71, -0.66, 1.08], "Si169": [-1.65, 0.08, 2.37], "Si142": [1.41, -2.42, 0.78], "Si132": [2.94, -0.01, -0.05], "Si145": [-1.55, 2.44, 0.78], "Si141": [-1.62, -2.46, 0.6], "Si100": [1.43, -0.01, -2.71], "Si146": [1.53, 2.54, 0.86], "Si106": [-0.06, -2.45, -1.89], "Si110": [-0.03, 2.5, -1.85], "Si99": [-1.57, -0.02, -2.69], "O215": [-1.39, 1.7, 2.23], "Si129": [-3.15, -0.02, -0.06], "O230": [-0.67, -0.82, 3.35], "Si192": [2.69, -0.84, 2.57]}}, "change of HSE06's formation energy in a cell of twice the area, eV": -0.03, "higher_forms_without_the_electronic_search": {"r²SCAN": [{"eV_higher": 1.24, "net_spin_moment_mu_B": 1, "new_bonds_angstrom": {"C143–Si145": 2.03}, "broken_bonds_angstrom": {"Si145–C147": 3.0}}]}}, {"charge": "−4", "formation_energy_eV": {"HSE06": 18.47, "HISS": 20.39, "r²SCAN": 16.38}, "in_HSE06": {"net_spin_moment_mu_B": 0, "atoms": [{"atom": "C133", "bonds_angstrom": {"Si110": 1.763, "Si145": 1.766, "Si146": 1.777}, "bond_angles_degrees": [111.3, 112.9, 115.8], "iao_charge": -1.22, "iao_charge_in_the_clean_stack": -1.09}, {"atom": "C143", "bonds_angstrom": {"Si129": 1.762, "Si169": 1.764, "Si141": 1.772}, "bond_angles_degrees": [107.5, 113.5, 122.7], "iao_charge": -1.24, "iao_charge_in_the_clean_stack": -1.12}, {"atom": "C144", "bonds_angstrom": {"Si192": 1.781, "Si132": 1.783, "Si142": 1.789}, "bond_angles_degrees": [98.2, 101.1, 112.6], "iao_charge": -1.23, "iao_charge_in_the_clean_stack": -1.11}, {"atom": "C108", "bonds_angstrom": {"Si100": 1.769, "Si99": 1.769, "Si106": 1.779}, "bond_angles_degrees": [113.9, 114.2, 114.9], "iao_charge": -1.19, "iao_charge_in_the_clean_stack": -1.05}], "distances_across_the_defect_angstrom": {"C143–C108": 3.27, "C133–C108": 3.33, "C133–C143": 3.38, "C133–C144": 3.4, "C143–C144": 3.49, "C144–C108": 3.58}, "largest_move_of_a_host_atom_angstrom": {"within 5 Å": 0.3, "beyond": 0.24}, "localised_orbitals": [{"eV": 2.03, "spin": "both", "filling": 1.0, "share_on_the_near_atoms": 0.63, "largest_shares": {"C108": 0.16, "C143": 0.14, "C133": 0.11, "C144": 0.08}}, {"eV": 3.03, "spin": "both", "filling": 1.0, "share_on_the_near_atoms": 0.71, "largest_shares": {"C144": 0.32, "C108": 0.21}}, {"eV": 3.28, "spin": "both", "filling": 1.0, "share_on_the_near_atoms": 0.75, "largest_shares": {"C143": 0.36, "C133": 0.11, "C108": 0.1}}, {"eV": 3.45, "spin": "both", "filling": 1.0, "share_on_the_near_atoms": 0.73, "largest_shares": {"C133": 0.32, "C144": 0.15, "C108": 0.09}}], "included_correction_for_periodic_images_eV": 1.65, "near_atoms_angstrom": {"C133": [0.03, 2.02, -0.08], "C143": [-1.75, -0.71, 0.79], "C108": [-0.07, -0.69, -2.02], "C144": [1.72, -0.69, 1.08], "Si169": [-1.64, 0.09, 2.35], "Si142": [1.41, -2.43, 0.79], "Si132": [2.92, 0.0, -0.04], "Si145": [-1.48, 2.43, 0.74], "Si141": [-1.62, -2.47, 0.6], "Si146": [1.47, 2.54, 0.82], "Si100": [1.42, -0.01, -2.7], "Si110": [-0.02, 2.49, -1.78], "Si99": [-1.56, -0.02, -2.68], "Si106": [-0.06, -2.46, -1.9], "Si129": [-3.13, -0.02, -0.06], "O215": [-1.39, 1.71, 2.23], "O230": [-0.67, -0.82, 3.35], "Si192": [2.7, -0.86, 2.57]}}, "change of HSE06's formation energy in a cell of twice the area, eV": -0.12}], "to_add_to_HSE06's_formation_energies_eV": {"with Si from 4H-SiC that is in equilibrium with the element C": -0.55}, "charges_tried_and_not_held": {"r²SCAN": {"+4": "a hole lay in the stack's own filled states, wholly or in part", "+3": "a hole lay in the stack's own filled states, wholly or in part"}}, "agreement_of_the_functionals": {"formation_energies_of_one_sign": "7 of 7"}, "run_times": ["r²SCAN relaxation in our DFT code (265 atoms): 40 s on 16 vCPUs (AMD EPYC).", "search of the defect's forms with the learned potential PET-MAD, 2 runs (264 atoms): 504 to 685 s each on 16 vCPUs (AMD EPYC).", "r²SCAN single point with a search for lower states in our DFT code (265 atoms): 95 s on 16 vCPUs (AMD EPYC).", "r²SCAN rough single points on the proposed forms in our DFT code, 7 runs (264 atoms): 41 to 196 s each on 16 vCPUs (AMD EPYC 9755, Intel Xeon Platinum 8259CL).", "r²SCAN relaxation in our DFT code, 43 runs (264 to 265 atoms): 9 to 24 s each on one H100.", "relaxations with a learned potential, and not DFT, 14 runs (264 atoms): 7 to 18 s each on one shared H100.", "r²SCAN single point with a search for lower states in our DFT code, 8 runs (264 atoms): 11 to 23 s each on one H100.", "HSE06 relaxation in our DFT code (265 atoms): 244 s on 16 vCPUs (AMD EPYC).", "HSE06 single point with a search for lower states in our DFT code (265 atoms): 29 s on one H200.", "HSE06 relaxation in our DFT code, 16 runs (264 to 530 atoms): 13 to 71 s each on one H100.", "HSE06 single point with a search for lower states in our DFT code, 19 runs (264 atoms): 29 to 88 s each on one H100.", "HISS single point with a search for lower states in our DFT code, 8 runs (264 to 265 atoms): 43 to 101 s each on one H100.", "TASK single point with a search for lower states in our DFT code, 7 runs (264 atoms): 11 to 25 s each on one H100.", "TASK single point with a search for lower states in our DFT code (265 atoms): 78 s on 16 vCPUs (AMD EPYC).", "HSE06 relaxation in our DFT code (529 atoms): 992 s on 60 vCPUs (AMD EPYC)."]}